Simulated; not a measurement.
{"formula": "Ag2MnF6", "space_group": "C2/m", "property": "band gap", "method": {"name": "HSE06, without phonons or spin–orbit coupling", "program": "dft", "known_error": "In our tests on 44 magnetic insulators of 3d metals, HSE06 missed the measured gap, mostly an edge of absorption, by 0.7 eV on average, and was usually too wide."}, "notes": ["The least direct gap is taken within one spin.", "Excitations within a partly filled d shell can absorb light far below this gap.", "Coordinates of k are in the reciprocal axes of the conventional cell.", "The remaining notes are on the crystal's structure and ground state.", "r²SCAN+U can choose the wrong magnetic order, or give one to a crystal that really has none."], "caution": "The crystal's structure or ground state is in some doubt; see the notes after the results.", "values": {"band_gap_eV": 2.8, "gap_type": "indirect", "valence_top_at": "zone-boundary point k = (0, 0, 0.5)", "conduction_bottom_at": "zone-boundary point k = (1, 0, −0.5)", "least_direct_gap_eV": 2.93, "least_direct_gap_at": "zone-boundary point k = (0, 1, 0)", "sizes_of_the_largest_moments_within_atomic_spheres_μB": {"Mn": 2.58}}, "structure": {"cell": {"a": 6.63, "b": 7.154, "c": 5.624, "beta": 114.47}, "sites": [["Ag", "4i", 0.354, 0, 0.6356], ["Mn", "2a", 0, 0, 0], ["F", "4i", 0.2815, 0, 0.0219], ["F", "8j", 0.0807, 0.175, 0.2594]], "relaxed_in": "r²SCAN+U (U = 1.7 eV on Mn)", "starting_structure": "a calculated one from the Alexandria database"}, "ground_state": {"method": "r²SCAN+U", "program": "dft", "energy_above_hull_meV_per_atom": 0, "band_gap_eV": 1.52, "magnetic_order": "ferromagnetic", "kind_of_order_is_decided_in_this_method": false}, "notes_on_the_results": {"notes": ["Both edges belong to the majority spin.", "The remaining notes are on the crystal's structure and ground state.", "The magnetic order is undecided, since the lowest states are too close to rank with confidence.", "The gap depends on the order: in r²SCAN+U and on the same k-points, another state, with opposed spins and no net moment, has a gap that is 0.07 eV wider."]}, "run_times": {"this_property": ["HSE06 single point with band energies (9 atoms, 63 k-points, bands at 8 k-points, spin-polarised): 23 s on 16 vCPUs (AMD EPYC)."]}}